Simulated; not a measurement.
{"formula": "MgH2", "space_group": "P4_2/mnm", "property": "relaxed structure and ground state", "method": {"name": "r²SCAN", "program": "dft", "in_general": "The crystal is relaxed with density functional theory in a plane-wave PAW code, using r²SCAN, a meta-GGA functional, with spin. DFT starts from a learned potential's guess (PET-MAD or PET-OMat) where that lies near the starting structure, and from the starting structure too where the guess goes far. A few collinear magnetic orders are tried wherever a moment survives, and the relaxation keeps the starting symmetry unless such an order lowers it. All this is at 0 K, for perfectly ordered crystals, without zero-point energy, spin–orbit coupling, a Hubbard U or long-range dispersion forces."}, "structure": {"cell": {"a": 4.484, "c": 2.997}, "sites": [["Mg", "2a", 0, 0, 0], ["H", "4f", 0.3047, 0.3047, 0]], "relaxed_in": "r²SCAN", "starting_structure": "a measured one from the Crystallography Open Database", "before_relaxation": {"space_group": "P4_2/mnm", "cell": {"a": 4.517, "c": 3.021}, "sites": [["Mg", "2a", 0, 0, 0], ["H", "4f", 0.306, 0.306, 0]]}}, "values": {"volume_Å3_per_atom": 10.04, "density_g_per_cm3": 1.45, "formation_energy_eV_per_atom": -0.265, "cohesive_energy_eV_per_atom": 2.39, "band_gap_eV": 4.38, "least_direct_gap_eV": 5.26, "magnetic_order": "none"}, "measured": ["Measured at an unlisted temperature: a = 4.517 Å and c = 3.021 Å (Ellinger et al., Journal of the American Chemical Society 77, 2647, 1955; COD 4124639). The relaxed volume is 2.2% smaller. In the measured cell, the relaxed fractional coordinates put every atom within 0.01 Å of its measured place."], "notes_on_the_results": {"notes": ["Relaxed MgH₂: space group P4_2/mnm, 6 atoms in the primitive cell, 10.04 Å³ per atom, 1.45 g/cm³", "Neighbours: Mg has 6 H (2 at 1.93 and 4 at 1.94 Å) [MgH₆ octahedron, angles 79 to 101°]. H has 3 Mg (1 at 1.93 and 2 at 1.94 Å). The shortest Mg–Mg distance is 3.00 Å.", "Formation energy: −0.265 eV per atom, from hcp Mg (space group P6_3/mmc) and H₂ molecules.", "Cohesive energy: 2.39 eV per atom, from free atoms. The elements' own are Mg 1.71, H 2.34.", "Magnetism: no moments survive from a start with parallel spins.", "Band gap (r²SCAN): 4.38 eV, indirect, from a point near k = (0.14, 0.14, 0.04) to a point near k = (0.4, 0.4, 0.5). The least direct gap is 5.26 eV, at a point near k = (0.36, 0.36, 0.5). Here k is in the reciprocal axes of the conventional cell."]}, "run_times": {"this_calculation": ["r²SCAN single point, 2 runs (6 atoms): 2 s (576 k-points) and 5 s (144 k-points, spin-polarised) on 4 vCPUs (Intel Xeon 6975P-C).", "r²SCAN relaxation (6 atoms, 144 k-points, 5 steps): 6 s on 4 vCPUs (Intel Xeon Platinum 8488C).", "r²SCAN single point with band energies, 3 runs (6 atoms, 144 k-points): from 1 s (bands at 7 k-points) to 5 s (bands at 120 k-points) on 4 vCPUs, summing to 8 s.", "Together these used 84 vCPU-seconds."]}}